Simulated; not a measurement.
{"formula": "BaNpO3", "space_group": "Pm-3m", "property": "refractive index and optical absorption", "method": {"name": "r²SCAN by independent particles, moved to HSE06's gap, without excitons, local fields, phonons or spin–orbit coupling", "program": "dft", "known_error": "We have no test on magnets, and in our tests on 54 other crystals with direct gaps over 1.2 eV, it missed the refractive index measured below the gap by 3% on average."}, "notes": ["Spin–orbit coupling, which is left out, splits a partly filled f shell, and may change the gap and this spectrum markedly.", "The onsets share the error of HSE06's gap. We have no test on such magnets, and in our tests on four magnetic dioxides of actinides HSE06 missed the measured gap by 0.3 eV on average.", "The remaining notes are on the crystal's structure and ground state.", "A real form can lie above another if it is made at high pressure or temperature. DFT can also misrank two forms, as r²SCAN puts rutile above anatase, and hcp Co above bcc.", "A partly filled 5f shell has several states in r²SCAN, and a calculation can end in one that is up to 0.1 eV per atom above the lowest, with another gap and another ranking of the magnetic orders.", "The ground state's moments on neptunium are the spins alone, without the orbital moments that spin–orbit coupling brings. The real moments on neptunium, and their order, may be quite different, or they may vanish.", "r²SCAN puts the filled 5f levels of neptunium too high and the empty ones too low, so the real gap may be much wider than r²SCAN's, as it was by 1.5 to 2 eV in our tests of three dioxides.", "With spin–orbit coupling a gap in r²SCAN is usually too narrow, so it needn't be nearer the real one than the gap without.", "r²SCAN can choose the wrong magnetic order, or give one to a crystal that really has none."], "caution": "Some of these results are doubtful; see the notes after them.", "values": {"refractive_index_at_long_wavelengths": 2.03, "electronic_permittivity": 4.12, "refractive_index_at_589_nm": 2.08, "abbe_number": 25, "onset_of_direct_absorption_at_1_per_μm_eV": 3.64, "onset_above_band_gap_eV": 0.7, "onset_of_direct_absorption_at_10_per_μm_eV": 3.71, "direct_absorption_at_589_nm_per_μm": 0, "efficiency_of_an_ideal_solar_cell_0.5_μm_thick_by_direct_absorption_percent": 0.7}, "structure": {"cell": {"a": 4.434}, "sites": [["Ba", "1a", 0, 0, 0], ["Np", "1b", 0.5, 0.5, 0.5], ["O", "3c", 0, 0.5, 0.5]], "relaxed_in": "r²SCAN", "starting_structure": "a calculated one from the Materials Project"}, "ground_state": {"method": "r²SCAN", "program": "dft", "energy_above_hull_meV_per_atom": 44, "magnetic_order": "antiferromagnetic", "kind_of_order_is_decided_in_this_method": false}, "notes_on_the_results": {"notes": ["Every transition is moved up by 1.94 eV, which makes the least direct gap 3.27 eV, as in HSE06. The band gap in HSE06 is 2.93 eV, and without phonons nothing is absorbed between the two.", "The transition across r²SCAN's least direct gap is forbidden or nearly so: its Kane energy 2|p|²/m is under 0.01 eV. The first transition at that point whose mean Kane energy is 1 eV or more lies 1.09 eV higher.", "Direct absorption that is under 1 per μm, but can still matter in a thick piece, begins at the least direct gap of 3.27 eV.", "The polarisations' onsets lie close together: their spread, from where one reaches 1 per μm to where all do, is 0.06 eV.", "Up to 10 eV, the mean ε₂, smoothed, has peaks of 1.6 at 4.1 eV, 1.9 at 4.7 eV, 1.3 at 5.5 eV and 8.4 at 9.3 eV.", "Sunlight (AM1.5G) offers 2.2 mA/cm² above the band gap of 2.93 eV, of which a film 500 nm thick on a mirror, with no reflection at its front, absorbs 0.3 by direct transitions. With only the radiative loss of a perfect absorber with that gap, a film's efficiency would be 0.7%. With so indirect a gap a real film also absorbs with a phonon's help, as silicon does, and could be far more efficient. That is as uncertain as the absorption near the edge.", "The shift exceeds the gap that it corrects, so the strength of the absorption near the edge is uncertain. Where that absorption is strong, the index is uncertain too, even at long wavelengths. In a magnet one shift for all transitions is crude, and those within an ion's own shell, which colour many such crystals, are missing. Its magnetic order, with its orbitals, has less symmetry than the given structure, and so adds to any difference between polarisations. Domains, or warmth, would average that part out. With Np, spin–orbit coupling could lower the edge by anything from almost nothing to about 1.2 eV, depending on which states form it. If p, d or f levels of Np form a band edge, spin–orbit coupling mixes them, which can brighten a weak or forbidden transition, though not one that parity forbids. r²SCAN misplaces the f levels of Np, so the transitions from or to them are unreliable.", "The order of its spins splits polarisations that the given structure makes alike, so the spread of the onsets is unsure, and the birefringence may owe something to that order.", "The remaining notes are on the crystal's structure and ground state.", "The crystal lies 44 meV per atom above another structure of this formula, one built by analogy with a form of BaPuO₃, in space group Pnma.", "The magnetic order is undecided, since the states that were compared may fill their orbitals differently.", "Against the structure on which the magnetic orders were first compared, the lowest one's relaxation strains the crystal by up to 1.7%."]}, "run_times": {"this_property": ["HSE06 single point with band energies, 2 runs (10 atoms, 48 k-points, bands at 4 k-points, spin-polarised): 2.9 to 9.9 min each on 16 vCPUs (AMD EPYC).", "PBEsol+U single point, 2 runs (10 atoms, 16 k-points, spin-polarised): 6 to 7 s each on 4 vCPUs (AMD EPYC).", "PBEsol+U search for the lowest filling of the orbitals (10 atoms, 16 k-points, spin-polarised, light settings): 44 s on 4 vCPUs (AMD EPYC).", "r²SCAN single point with independent-particle optics, 2 runs (10 atoms, 216 k-points, spin-polarised): 97 s (1 k-point for the optics, 49 empty bands) and 15 min (70 empty bands) on 16 vCPUs (AMD EPYC).", "Together these used 7.9 vCPU-hours."]}}